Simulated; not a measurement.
{"formula": "CrRh4Ga3", "space_group": "R-3m", "property": "relaxed structure and formation energy", "method": {"name": "r²SCAN", "program": "dft", "known_error": "On magnetic metals in our tests, it missed measured formation enthalpies by 0.08 eV per atom and volumes by 2% on average. Its competing phases and elements may have used any of our builds. Put on one zero, their energies agreed within 0.13 meV per atom in nine of ten, but about one magnetic run in fifty ended in another state."}, "notes": ["A learned potential took the relaxation's first steps, and DFT finished it. No distortion of lower symmetry was looked for, except any that an order of spins or orbitals brings, so the crystal may be unstable against one.", "The hull is built from a list of measured and predicted phases of these elements, in the same method. Most of those were relaxed by a learned potential and then loosely by DFT, which in a few left the potential's cell as it was.", "In our tests the cohesive energies of 22 transition metals missed by 0.4 eV per atom on average, and a compound carries its elements' errors in proportion.", "The states at the Fermi level are averaged over about 0.1 eV.", "A label such as Rh1 counts that element's sites, in the structure's order.", "The formation energy is relative to antiferromagnetic bcc Cr, fcc Rh and α-Ga.", "Our list of phases has no other structure of this formula, so none was compared.", "r²SCAN puts the magnetic metals Cr, Fe and Co too low in energy beside many of their compounds, so one that has been made can seem unstable, most of all where that element is among its competing phases. In our tests, the formation energies of CoSb, Co₂P, Zr₂Co, HfCo₂, FeGe, FeSi and Cr₃Si lay about 0.1 to 0.2 eV per atom above measured ones, but those of Pt's alloys with Cr or Fe (CrPt₃, FePt, FePt₃ and Fe₃Pt) lay about as far below.", "r²SCAN can give a metal moments that are too large, or that the real one lacks, and can choose the wrong order."], "caution": "Some of these results are doubtful; see the notes after them.", "structure": {"cell": {"a": 4.261, "c": 20.767}, "sites": [["Cr", "3a", 0, 0, 0], ["Rh", "6c", 0, 0, 0.1268], ["Rh", "6c", 0, 0, 0.3782], ["Ga", "3b", 0, 0, 0.5], ["Ga", "6c", 0, 0, 0.2543]], "relaxed_in": "r²SCAN", "before_relaxation": {"source": "a guess, made by putting other elements into another crystal's structure, and relaxing or resizing it with learned potentials", "space_group": "R-3m", "cell": {"a": 4.266, "c": 20.781}, "sites": [["Cr", "3a", 0, 0, 0], ["Rh", "6c", 0, 0, 0.1269], ["Rh", "6c", 0, 0, 0.3777], ["Ga", "3b", 0, 0, 0.5], ["Ga", "6c", 0, 0, 0.2537]]}}, "values": {"formation_energy_eV_per_atom": -0.633, "energy_above_hull_meV_per_atom": 0, "cohesive_energy_eV_per_atom": 4.85, "band_gap_eV": 0.0, "states_at_fermi_level_per_eV_per_atom": 0.37, "unenhanced_sommerfeld_coefficient_mJ_per_K2_per_mol_of_atoms": 0.88, "density_g_per_cm3": 10.26, "volume_Å3_per_atom": 13.61, "magnetic_order": "antiferromagnetic", "kind_of_order_is_decided_in_this_method": true, "net_moment_μB_per_formula_unit": 0.0, "dimensions_of_bonding": 3, "is_polar": false, "nearest_neighbours_Å": {"Rh–Ga": 2.53, "Cr–Rh": 2.63}, "neighbours": {"Cr": "8 Rh at 2.63 Å and 6 Ga at 2.96 Å", "Rh1": "7 Ga (3 at 2.60 and 4 at 2.65 Å), 1 Cr at 2.63 Å and 6 Rh (3 at 2.97 and 3 at 2.99 Å)", "Rh2": "5 Ga (1 at 2.53, 3 at 2.56 and 1 at 2.57 Å), 3 Cr at 2.63 Å and 6 Rh (3 at 2.99 and 3 at 3.09 Å)", "Ga1": "8 Rh (2 at 2.53 and 6 at 2.60 Å) [cube]", "Ga2": "8 Rh (3 at 2.56, 1 at 2.57 and 4 at 2.65 Å) and 3 Cr at 2.96 Å"}, "shortest_distances_of_other_pairs_Å": {"Ga–Ga": 3.06}, "lowest_mixture_of_other_formulas": [{"formula": "CrRh6Ga5", "space_group": "Cmmm", "share_of_atoms": 0.5, "formation_energy_eV_per_atom": -0.668, "structure_is_from": "Alexandria"}, {"formula": "CrRh3Ga2", "space_group": "P-3m1", "share_of_atoms": 0.5, "formation_energy_eV_per_atom": -0.589, "structure_is_by_analogy": true}], "energy_above_that_mixture_meV_per_atom": -5}, "notes_on_the_results": {"notes": ["The relaxed crystal is itself among the listed phases, one built by analogy with a form of DyRh₄Ga₃.", "In its magnetic order, a distortion strains the crystal by up to 0.2%, which is averaged out in the structure that is given."]}, "run_times": {"relaxation_and_ground_state": ["The learned potential PET-OMat, first guess at the structure, which DFT may not use (8 atoms): 12 s on 4 vCPUs (Intel Xeon).", "r²SCAN single point, 4 runs (8 atoms, spin-polarised): from 9 s (108 k-points) to 28 s (864 k-points) on 4 vCPUs (AMD EPYC), summing to 65 s.", "r²SCAN single point, 6 runs (spin-polarised): from 10 s (16 atoms, 256 k-points, light settings) to 54 s (32 atoms, 128 k-points, light settings) on 16 vCPUs (AMD EPYC), summing to 2.4 min.", "r²SCAN relaxation, 2 runs (spin-polarised): 11 s (8 atoms, 392 k-points, 5 steps) and 35 s (16 atoms, 432 k-points, 4 steps) on 16 vCPUs (AMD EPYC).", "r²SCAN single point with band energies (16 atoms, 432 k-points, bands at 282 k-points, spin-polarised): 72 s on 16 vCPUs (AMD EPYC).", "Together these used 75 vCPU-minutes."]}}